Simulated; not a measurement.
{"formula": "Rb2Cd(CO3)2", "space_group": "R-3m", "property": "electric field gradients and quadrupole couplings", "method": {"name": "r²SCAN", "program": "dft", "known_error": "In our tests on 74 crystals, 83 quadrupole couplings of various elements lay typically 10% from the measured ones, and within 25% four times in five, though small ones can be far off."}, "notes": ["The gradients are for atoms at rest. Vzz is the tensor's principal value of largest size. A coupling is the size of eQVzz/h, for the isotope's tabulated quadrupole moment Q (Stone, IAEA, INDC(NDS)-0833, 2021).", "The remaining notes are on the crystal's structure and ground state.", "The gap in r²SCAN is typically 20 to 30% too narrow, by our tests."], "caution": "Some of these results are doubtful; see the notes after them.", "values": {"sites": {"Rb": {"Vzz_1e21_V_per_m2": 4.93, "asymmetry": 0.0, "Vzz_axis": "along c", "isotope": "87Rb", "quadrupole_coupling_size_MHz": 15.9, "highest_NQR_line_MHz": 7.96}, "Cd": {"Vzz_1e21_V_per_m2": 3.09, "asymmetry": 0.0}, "C": {"Vzz_1e21_V_per_m2": 2.95, "asymmetry": 0.0}, "O": {"Vzz_1e21_V_per_m2": -13.7, "asymmetry": 0.92, "isotope": "17O", "quadrupole_coupling_size_MHz": 8.51, "highest_NQR_line_MHz": 2.28}}}, "structure": {"cell": {"a": 5.425, "c": 18.507}, "sites": [["Rb", "6c", 0, 0, 0.2093], ["Cd", "3a", 0, 0, 0], ["C", "6c", 0, 0, 0.4059], ["O", "18h", 0.1374, 0.8626, 0.5924]], "relaxed_in": "r²SCAN", "starting_structure": "a calculated one, made by putting other elements into a structure from the Materials Project or the Crystallography Open Database and relaxing it with the learned potential PET-OMat"}, "ground_state": {"method": "r²SCAN", "program": "dft", "energy_above_hull_meV_per_atom": 9, "magnetic_order": "none"}, "notes_on_the_results": {"notes": ["Where the asymmetry is near 1, Vzz's sign and axis say little."]}, "run_times": {"this_property": ["r²SCAN single point with electric field gradients (11 atoms, 245 k-points): 5 s on 4 vCPUs (Intel Xeon)."]}}